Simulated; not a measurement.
{"formula": "Nb2O5", "space_group": "I4/mmm", "property": "Bader charges", "method": {"name": "r²SCAN, with Bader's analysis of the density", "program": "our DFT code", "known_error": "In our tests on over 100 crystals, our DFT code's and VASP's mean charges of an element differed by 0.01 e in the median, and by about 0.3 e at most, in perchlorates, where our DFT code's match a calculation with all the electrons."}, "notes": ["Sites are numbered by element in the order of the structure's list, and are given only where an element's atoms differ by 0.05 e or more.", "A Bader charge is not an oxidation state: in a salt it's usually smaller, and in an alloy it also counts how the atoms share the space.", "Our own script averages the atoms' charges, and gives any maximum of the density on a bond between two like atoms of a non-metal or metalloid to those atoms.", "The remaining notes are on the crystal's structure and ground state.", "A real form can lie above another if it is made at high pressure or temperature. DFT can also misrank two forms, as r²SCAN puts rutile above anatase, and hcp Co above bcc.", "The gap in r²SCAN is typically 20 to 30% too narrow, by our tests."], "caution": "The crystal's structure or ground state is in some doubt; see the notes after the results.", "values": {"mean_charges_e": {"Nb": 2.87, "O": -1.15}, "charges_of_unlike_sites_e": {"Nb1": 2.95, "Nb2": 2.76, "Nb3": 2.88, "O1": -1.13, "O2": -1.14, "O3": -1.31, "O4": -1.13, "O5": -1.07, "O6": -1.08, "O7": -1.23}, "mean_basin_volumes_Å3": {"Nb": 9.6, "O": 15.5}}, "structure": {"cell": {"a": 20.457, "c": 3.802}, "sites": [["Nb", "8i", 0.1313, 0, 0], ["Nb", "8i", 0.4003, 0, 0], ["Nb", "16l", 0.1351, 0.2662, 0], ["O", "8h", 0.0698, 0.0698, 0], ["O", "8h", 0.2061, 0.2061, 0], ["O", "8j", 0.0665, 0.5, 0], ["O", "8j", 0.3554, 0.5, 0], ["O", "16l", 0.0693, 0.2099, 0], ["O", "16l", 0.0687, 0.3475, 0], ["O", "16l", 0.2104, 0.3513, 0]], "relaxed_in": "r²SCAN", "starting_structure": "a calculated one from the Materials Project"}, "ground_state": {"method": "r²SCAN", "program": "our DFT code", "energy_above_hull_meV_per_atom": 16, "magnetic_order": "none"}, "notes_on_the_results": {"notes": ["The basins leave out 3% of the cell, where the density is under 0.001 electrons per bohr³.", "The remaining notes are on the crystal's structure and ground state.", "The crystal lies 16 meV per atom above another structure of this formula, a measured one (COD 1528678) in space group C2/c."]}, "run_times": {"this_property": ["Our DFT code, r²SCAN single point with Bader charges (56 atoms, 80 k-points): 34 s on 16 vCPUs (AMD EPYC)."]}}